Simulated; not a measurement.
{"formula": "K3AlO3", "space_group": "C2/m", "property": "large polarons", "method": {"name": "r²SCAN, by Fröhlich's model and Feynman's solution of it, from the band masses, the Born charges and the vibrations at Γ", "program": "dft", "known_error": "In our tests on six simple semiconductors and halides, the electrons' coupling lay within 20% of the value that follows from measurements in five (listed by Devreese, arXiv:cond-mat/0004497) and was half of it in CuCl (whose measured phonon we took from memory), and holes, edges of d or f bands and compounds of Pb, Bi or Po weren't tested."}, "notes": ["Masses are in electron masses, at the polar phonons' energy from each band edge, and α is the Fröhlich coupling. The model leaves out short-range forces, which can trap a carrier whatever its α.", "Here k is in the reciprocal vectors of the cell that is given.", "The remaining notes are on the crystal's structure and ground state.", "The gap in r²SCAN is typically 20 to 30% too narrow, by our tests."], "caution": "Some of these results are doubtful; see the notes after them.", "values": {"electron_frohlich_coupling": 3.26, "electron_polaron_binding_meV": 143, "electron_polaron_mass_m_e": 0.93, "hole_frohlich_coupling": null, "hole_polaron_binding_meV": null, "hole_polaron_mass_m_e": null, "mean_longitudinal_polar_phonon_meV": 42}, "structure": {"cell": {"a": 6.977, "b": 10.969, "c": 6.433, "beta": 102.7}, "sites": [["K", "4g", 0, 0.1952, 0], ["K", "4h", 0, 0.2659, 0.5], ["K", "4i", 0.3718, 0, 0.1472], ["Al", "4i", 0.1623, 0, 0.6455], ["O", "4i", 0.0993, 0, 0.3541], ["O", "8j", 0.2171, 0.3687, 0.2378]], "relaxed_in": "r²SCAN", "starting_structure": "a calculated one from the Materials Project"}, "ground_state": {"method": "r²SCAN", "program": "dft", "energy_above_hull_meV_per_atom": 0, "magnetic_order": "none"}, "notes_on_the_results": {"notes": ["ε∞ is 2.60 and ε₀ is 7.85, and 1/ε∞ − 1/ε₀, as a mean over directions, is 0.257. The longitudinal polar modes that screen most lie between 18 and 97 meV. One mean stands for them only roughly.", "Electrons, at Γ: the conductivity mass is 0.46, and α uses ⟨√m⟩² = 0.46. Summed over the polar modes, α is 3.26, and with a mean phonon of 42 meV the length √(ħ/2mω) is 14.1 Å. The polaron is bound by 143 meV, and its mass is 0.93.", "Holes, at the zone-boundary point k = (0, 1, 0.5): the conductivity mass is 6.3, and α uses ⟨√m⟩² = 7.3. Summed over the polar modes, α is 13.08, and with a mean phonon of 42 meV the length √(ħ/2mω) is 3.5 Å. The polaron is bound by 877 meV, and its mass is 5900. With the band's anisotropy, the coupling is taken to add to the polaron's mass as α = 15.52 would in a round band. By direction and band, the masses run from about 3.5 to 19 or more, so one mass stands for them only roughly. The polaron's binding and mass are unsure, since so strongly coupled a carrier may well trap itself and hop, which a large polaron's model doesn't describe. None of these numbers for the holes counts as a value, since in r²SCAN another valley at Γ, or a flat stretch of the band, lies within 0.05 eV of their edge, and the model leaves that out.", "The remaining notes are on the crystal's structure and ground state.", "Learned potentials relaxed some other structures of this formula and put them higher, and DFT didn't calculate them, so one may still be lower."]}, "run_times": {"this_property": ["r²SCAN DFPT Γ-point phonons, permittivity and Born charges with their ground state (14 atoms, 48 k-points, further k-points of its own for the field's response): 27 s on 16 vCPUs (AMD EPYC).", "r²SCAN single point with band energies, 2 runs (14 atoms, 48 k-points, bands at 105 k-points): 9 to 10 s each on 16 vCPUs (AMD EPYC).", "r²SCAN single point with band energies, 2 runs (14 atoms, 48 k-points, bands at 5 k-points): 9 to 12 s each on 4 vCPUs (AMD EPYC).", "Together these used 14 vCPU-minutes."]}}